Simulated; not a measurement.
{"formula": "RbCu2I3", "space_group": "Cmcm", "property": "band gap", "method": {"name": "HSE06, without phonons or spin–orbit coupling, but for the values that name the coupling", "program": "dft", "known_error": "In our tests on 80 compounds of Cu or Ag, HSE06 missed the measured gap by 0.35 eV on average, and was usually too narrow."}, "notes": ["The change that spin–orbit coupling makes to the gap is from HSE06 made self-consistent with it.", "The remaining notes are on the crystal's structure and ground state.", "A real form can lie above another if it is made at high pressure or temperature. DFT can also misrank two forms, as r²SCAN puts rutile above anatase, and hcp Co above bcc.", "r²SCAN binds monovalent Cu in halides too weakly against divalent Cu and the metal, by 0.3 to 0.5 eV for each Cu atom in our tests against measurement. So it makes the real CuCl, CuBr and CuI unstable, and halides with less Cu too stable."], "caution": "The crystal's structure or ground state is in some doubt; see the notes after the results.", "structure": {"cell": {"a": 11.054, "b": 13.493, "c": 5.314}, "sites": [["Rb", "4c", 0, 0.1927, 0.25], ["Cu", "8e", 0.3377, 0, 0], ["I", "4c", 0, 0.612, 0.25], ["I", "8g", 0.2117, 0.8716, 0.25]], "relaxed_in": "r²SCAN+rVV10", "starting_structure": "a calculated one from the Materials Project"}, "values": {"band_gap_eV": 3.59, "gap_type": "direct", "valence_top_at": "Γ", "conduction_bottom_at": "Γ", "least_direct_gap_eV": 3.59, "band_gap_with_spin_orbit_eV": 3.38, "least_direct_gap_with_spin_orbit_eV": 3.38}, "ground_state": {"method": "r²SCAN+rVV10", "program": "dft", "energy_above_hull_meV_per_atom": 11, "band_gap_eV": 2.65, "band_gap_with_spin_orbit_eV": 2.55, "magnetic_order": "none"}, "notes_on_the_results": {"notes": ["The remaining notes are on the crystal's structure and ground state.", "Another structure of this formula, one from the Materials Project in space group Pnma, lies 6 meV per atom below the crystal."]}, "run_times": {"this_property": ["HSE06 single point with band energies (12 atoms, 45 k-points, bands at 6 k-points): 97 s on 16 vCPUs (Intel Xeon).", "HSE06 single point (12 atoms, 12 k-points): 25 s on 16 vCPUs (Intel Xeon).", "HSE06+SOC single point (12 atoms, 12 k-points): 2.3 min on 16 vCPUs (Intel Xeon).", "Together these used 69 vCPU-minutes."]}}